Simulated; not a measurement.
{"formula": "Al2Si2O7", "space_group": "C2/m", "property": "point defect", "of": {"defect": "Al on Si's site"}, "method": {"name": "HSE06 supercell at one k-point, with the atoms held where r²SCAN left them after a search in PBEsol, and corrected for its size", "program": "VASP 6.6.1, with our DFT code for the band gap and the permittivities, and pydefect 0.10.1 for the correction"}, "notes": ["Charges from +3 to −1 were calculated, in a supercell of 88 atoms whose images lie 9.7 Å apart. There, at one mean-value k-point, away from Γ, VASP relaxed 15 defect structures with PBEsol, and then, with r²SCAN, the best at each charge that the defect held. A relaxation stops, often at its first step in the second functional, once it is predicted to gain under 4 meV more in the first or 8 meV in the second, and that gain is counted. One that runs out of steps may have up to 50 meV left. The size correction (after Kumagai and Oba) uses a static permittivity of 7.7 to 18.7 by axis.", "This Al has no valence electron left to give once the defect's charge is −1, so at +1 the further holes are on the host's atoms. Only the nearest neighbours are listed, so longer bonds may be left out.", "The remaining notes are on the crystal's structure and ground state.", "The gap in r²SCAN is typically 20 to 30% too narrow, by our tests."], "caution": "Some of these results are doubtful; see the notes after them.", "structure": {"cell": {"a": 6.014, "b": 7.963, "c": 4.63, "beta": 104.07}, "sites": [["Al", "4g", 0, 0.3137, 0], ["Si", "4i", 0.233, 0, 0.4004], ["O", "2c", 0, 0, 0.5], ["O", "4i", 0.413, 0, 0.7333], ["O", "8j", 0.2307, 0.1702, 0.2038]], "relaxed_in": "r²SCAN", "starting_structure": "a calculated one from the Open Quantum Materials Database"}, "values": {"host_band_gap_eV": 7.29, "stable_charges": null, "transition_levels": [{"charges": "+2/+1", "above_valence_band_eV": null, "below_conduction_band_eV": null}, {"charges": "+1/0", "above_valence_band_eV": null, "below_conduction_band_eV": null}, {"charges": "0/-1", "above_valence_band_eV": 1.69, "below_conduction_band_eV": 5.6}]}, "ground_state": {"method": "r²SCAN", "program": "our DFT code", "energy_above_hull_meV_per_atom": 81, "magnetic_order": "none"}, "notes_on_the_results": {"notes": ["The perfect crystal gains by a distortion that a defect or a carrier set off in another calculation, so it is probably unstable at 0 K, and these numbers are for the undistorted form.", "VASP then ran HSE06 on four of the defect's structures and on the perfect cell, with the atoms held. Those are the states that were stable in r²SCAN or might become so, and the hybrid hasn't tested any other charge. The valence-band top is the perfect cell's highest level, moved by r²SCAN's step from its k-point to the true top, and the gap of 7.3 eV is HSE06's by our DFT code.", "The study in r²SCAN has these doubts. The closed shell at a charge of +1 came out unstable beside a stable open one, from whose structure it wasn't started. So a lower form or spin of it may have been missed, and its energy and levels aren't settled. The hybrid ran only on its structures, so a level beside a charge of +1 isn't settled here either.", "As the Fermi level rises through the gap, the defect's charge seems to go from +2 to +1, then 0, then −1. (+2/+1) isn't settled, and came out 1.35 eV above the valence-band top and 5.95 eV below the conduction-band bottom. (+1/0) isn't settled, and came out 1.38 eV above the valence-band top and 5.91 eV below the conduction-band bottom. (0/−1) lies 1.69 eV above the valence-band top and 5.60 eV below the conduction-band bottom.", "Counting from the valence-band top, the study from r²SCAN's energies, in the same gap, has (+2/0) at 1.25 eV; (0/−1) at 1.98 eV. Not all of that study's levels are settled.", "At a charge of −1, it has 5 O at 1.70 to 2.05 Å, where Si had 4 O at 1.58 to 1.65 Å. At a charge of 0, with one unpaired electron and 59% of the atoms' spin on one O, it has 5 O at 1.71 to 1.98 Å, where Si had 4 O at 1.58 to 1.65 Å. At a charge of +1, it has 5 O at 1.70 to 1.86 Å, where Si had 4 O at 1.58 to 1.65 Å, and lies 0.4 Å off the site, and one O atom has moved 0.8 Å off its site, and two O have formed a bond of 1.52 Å. At a charge of +2, with one unpaired electron and 90% of the atoms' spin on two O, it has 5 O at 1.69 to 1.88 Å, where Si had 4 O at 1.58 to 1.65 Å, and lies 0.3 Å off the site, and one O atom has moved 1.0 Å off its site, and two O have formed a bond of 1.38 Å.", "At a charge of +2, HSE06 leaves a force of 1.3 eV/Å, net of any in the perfect cell, on an atom, so that state might gain up to some tenths of an eV by relaxing.", "HSE06 often makes so wide a gap too narrow, by a few tenths of an eV or, in the widest, by over 2 eV, so levels may lie further from one edge or both than is given, and one just inside the true gap may be missed.", "The remaining notes are on the crystal's structure and ground state.", "Another structure of this formula, one from the Materials Project in space group C2/c, lies 73 meV per atom below the crystal."], "on_the_method": {"known_error": "This sort of defect wasn't checked systematically, but donors' levels deeper than 0.1 eV were 0.3 eV from measured ones on average, and anion vacancies' 0.5 eV."}}, "run_times": {"this_property": ["Our DFT code, r²SCAN single point (11 atoms, 80 k-points): 5 s on 4 vCPUs (AMD EPYC).", "Our DFT code, HSE06 single point with band energies (11 atoms, 48 k-points, bands at 1 k-point): 17 s on 16 vCPUs (AMD EPYC).", "Our DFT code, r²SCAN single point with band energies (11 atoms, 192 k-points, bands at 4 k-points): 8 s on 4 vCPUs (AMD EPYC).", "Our DFT code, r²SCAN DFPT Γ-point phonons, permittivity and Born charges with their ground state (11 atoms, 80 k-points, further k-points of its own for the field's response): 12 s on 16 vCPUs (AMD EPYC).", "pydefect, finite-size charge corrections, 19 runs: 2 to 3 s each on 4 vCPUs, summing to 46 s.", "Its runs, timed or not, include those on the perfect crystal, and the semilocal search for the defect's structures."]}}